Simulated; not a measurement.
{"formula": "Ag2TiI6O18", "space_group": "R-3", "property": "refractive index and optical absorption", "method": {"name": "r²SCAN by independent particles, moved to HSE06's gap, without excitons, local fields, phonons or spin–orbit coupling", "program": "dft", "known_error": "In our tests on 54 crystals with direct gaps over 1.2 eV, it missed the refractive index measured below the gap by 3% on average, while Abbe numbers were about a quarter too high, and absorption near the edge was often only half the measured."}, "notes": ["If p, d or f levels of I form a band edge, spin–orbit coupling mixes them, which can brighten a weak or forbidden transition, though not one that parity forbids.", "The onsets share the error of HSE06's gap. In our tests on 25 oxides of early transition metals to which it gave 2 to 4 eV, HSE06 missed the measured gap, mostly an edge of absorption, by 0.4 eV on average, and was usually too wide.", "Coordinates of k are in the reciprocal axes of the conventional cell.", "The remaining notes are on the crystal's structure and ground state.", "r²SCAN puts Cu's and Ag's filled d levels too high, so such a compound's gap is typically 0.8 to 1.5 eV too narrow, and can close.", "With spin–orbit coupling a gap in r²SCAN is usually too narrow, so it needn't be nearer the real one than the gap without."], "caution": "Some of these results are doubtful; see the notes after them.", "values": {"refractive_index_at_long_wavelengths": 2.13, "electronic_permittivity": 4.53, "refractive_index_at_589_nm": 2.2, "refractive_index_at_589_nm_by_polarisation": {"across c": 2.19, "along c": 2.21}, "birefringence_at_long_wavelengths": 0.019, "birefringence_at_589_nm": 0.012, "abbe_number": 22, "onset_of_direct_absorption_at_1_per_μm_eV": 3.99, "onset_above_band_gap_eV": 0.11, "onset_of_direct_absorption_at_10_per_μm_eV": 4.26, "direct_absorption_at_589_nm_per_μm": 0, "efficiency_of_an_ideal_solar_cell_0.5_μm_thick_by_direct_absorption_percent": 0.0}, "structure": {"cell": {"a": 10.895, "c": 11.394}, "sites": [["Ag", "6c", 0, 0, 0.3159], ["Ti", "3a", 0, 0, 0], ["I", "18f", 0.005, 0.397, 0.7735], ["O", "18f", 0.0721, 0.5767, 0.3585], ["O", "18f", 0.0773, 0.5518, 0.112], ["O", "18f", 0.0818, 0.1675, 0.101]], "relaxed_in": "r²SCAN", "starting_structure": "a measured one from the Crystallography Open Database"}, "ground_state": {"method": "r²SCAN", "program": "dft", "energy_above_hull_meV_per_atom": 1, "magnetic_order": "none"}, "notes_on_the_results": {"notes": ["Every transition is moved up by 1.25 eV, which makes the least direct gap 3.93 eV, as in HSE06. The band gap in HSE06 is 3.88 eV, and without phonons nothing is absorbed between the two.", "The transition across r²SCAN's least direct gap, at the zone-boundary point k = (0.5, 0.5, 0), is forbidden or nearly so: its Kane energy 2|p|²/m is under 0.01 eV. The first transition at that point whose mean Kane energy is 1 eV or more lies 1.87 eV higher.", "The polarisations' onsets lie close together: their spread, from where one reaches 1 per μm to where all do, is 0.02 eV.", "Up to 11 eV, the mean ε₂, smoothed by 0.1 eV, has peaks of 6.0 at 7.1 eV, 3.5 at 9.6 eV and 3.6 at 10.6 eV.", "Spin–orbit coupling, which is left out, narrows the least direct gap by 0.13 eV, and may move the onsets by as much."]}, "run_times": {"this_property": ["HSE06 single point with band energies (27 atoms, 3×3×3 k-mesh, bands at 4 k-points): 44 s on 16 vCPUs (AMD EPYC).", "r²SCAN single point with independent-particle optics (27 atoms, 54 k-points, 218 bands, k·p interpolation between the k-points): 91 s on 4 vCPUs (AMD EPYC).", "r²SCAN single point with independent-particle optics (27 atoms, 54 k-points, 1 k-point for the optics, 48 empty bands): 35 s on 4 vCPUs (AMD EPYC).", "Together these used 20 vCPU-minutes."]}}